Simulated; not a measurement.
{"formula": "Zn3GaAlSe6", "space_group": "R3", "property": "point defect", "of": {"defect": "Mg on Al's site"}, "method": {"name": "HSE06 supercell at one k-point, with the atoms held where r²SCAN left them after a search in PBEsol, and corrected for its size", "program": "VASP 6.6.1, with our DFT code for the band gap and the permittivities, and pydefect 0.10.1 for the correction", "known_error": "Only two deep acceptors' levels were checked, which were 0.06 and 0.13 eV deeper than measured; it binds localised holes less deeply than our study in r²SCAN, by up to 2 eV in the widest gaps."}, "notes": ["Charges from +1 to −1 were calculated, in a supercell of 55 atoms whose images lie 10.2 Å apart. There, at one mean-value k-point, away from Γ, VASP relaxed ten defect structures with PBEsol, and then, with r²SCAN, the best at each charge that the defect held. A relaxation stops, often at its first step in the second functional, once it is predicted to gain under 4 meV more in the first or 8 meV in the second, and that gain is counted. One that runs out of steps may have up to 50 meV left. The size correction (after Kumagai and Oba) uses a static permittivity of 9.0 to 9.7 by axis.", "Only the nearest neighbours are listed, so longer bonds may be left out.", "The remaining notes are on the crystal's structure and ground state.", "The gap in r²SCAN is typically 20 to 30% too narrow, by our tests."], "caution": "Some of these results are doubtful; see the notes after them.", "structure": {"cell": {"a": 6.867, "c": 19.354}, "sites": [["Zn", "9b", 0.0057, 0.3154, 0], ["Ga", "3a", 0, 0, 0.1647], ["Al", "3a", 0, 0, 0.5006], ["Se", "3a", 0, 0, 0.2907], ["Se", "3a", 0, 0, 0.6261], ["Se", "3a", 0, 0, 0.9478], ["Se", "9b", 0.0005, 0.3363, 0.127]], "relaxed_in": "r²SCAN", "starting_structure": "a calculated one, made by putting other elements into a structure from the Materials Project or the Crystallography Open Database and relaxing it with the learned potential PET-OMat"}, "values": {"host_band_gap_eV": 2.58, "stable_charges": [0, -1], "further_charges_may_be_stable": true, "transition_levels": [{"charges": "0/-1", "above_valence_band_eV": null, "below_conduction_band_eV": null}]}, "ground_state": {"method": "r²SCAN", "program": "our DFT code", "energy_above_hull_meV_per_atom": 22, "magnetic_order": "none"}, "notes_on_the_results": {"notes": ["VASP then ran HSE06 on two of the defect's structures and on the perfect cell, with the atoms held. Those are the states that were stable in r²SCAN or might become so, and the hybrid hasn't tested any other charge. The valence-band top is the perfect cell's highest level, moved by r²SCAN's step from its k-point to the true top, and the gap of 2.6 eV is HSE06's by our DFT code.", "As the Fermi level rises through the gap, the defect's charge goes from 0 to −1. (0/−1) isn't settled: at a charge of 0, the study in r²SCAN, with self-interaction taken out, traps its hole, and the hybrid binds it less than that study does, and by under 0.6 eV if at all, on a structure from that study. It isn't known whether the defect can turn positive.", "Counting from the valence-band top, the study from r²SCAN's energies, in the same gap, has (0/−1) at 0.45 eV. That study's energy at a charge of 0 isn't plain r²SCAN's, whose self-interaction tends to spread a carrier. The trapped hole's energy is taken from its orbital, as calculated in the same structure without that carrier.", "At a charge of −1, it has 4 Se at 2.55 Å, where Al had 4 Se at 2.41 Å.", "With self-interaction taken out, the study in r²SCAN traps a hole 0.45 eV from the valence-band top, at a charge of 0. Methods can differ by half an eV or more on such a carrier, even on one structure.", "These further numbers aren't settled. A state at a charge of 0 isn't counted, since a carrier is bound less than in r²SCAN with its self-interaction taken out. If it is counted, then by HSE06's own states, at 0 and −1, (0/−1) lies 0.13 eV above the valence-band top. The energy of so spread a hole depends on the cell. At its one k-point, the perfect crystal's highest filled level lies 0.25 eV below the valence-band top, and the hole gains up to 0.10 eV by exchange with itself.", "No starting structure put a second hole into the first one's distortion, so a state with two may lie lower than any here, which would deepen its level or add one.", "HSE06 often makes so wide a gap too narrow, by a few tenths of an eV or, in the widest, by over 2 eV, so levels may lie further from one edge or both than is given, and one just inside the true gap may be missed."]}, "run_times": {"this_property": ["Our DFT code, r²SCAN single point (11 atoms, 50 k-points): 6 s on 4 vCPUs (AMD EPYC).", "Our DFT code, HSE06 single point with band energies (11 atoms, 50 k-points, bands at 2 k-points): 2.1 min on 16 vCPUs (Intel Xeon).", "Our DFT code, r²SCAN single point with band energies (11 atoms, 81 k-points, bands at 4 k-points): 8 s on 4 vCPUs (AMD EPYC).", "Our DFT code, r²SCAN DFPT Γ-point phonons, permittivity and Born charges with their ground state (11 atoms, 4×4×4 k-mesh, further k-points of its own for the field's response): 84 s on 16 vCPUs (AMD EPYC).", "pydefect, finite-size charge corrections, 14 runs: 2 to 6 s each on 4 vCPUs, summing to 34 s.", "Its runs, timed or not, include those on the perfect crystal, and the semilocal search for the defect's structures."]}}